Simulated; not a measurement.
{"formula": "KH4Cl5", "space_group": "I4_1/a", "property": "relaxed structure and formation energy", "method": {"name": "r²SCAN", "program": "dft", "known_error": "On oxides and halides in our tests, it missed measured formation enthalpies by 0.07 eV per atom and volumes by 1% on average. Its competing phases and elements may have used any of our builds. Put on one zero, their energies agreed within 0.13 meV per atom in nine of ten, but about one magnetic run in fifty ended in another state."}, "notes": ["A learned potential took the relaxation's first steps, and DFT finished it. No distortion of lower symmetry was looked for, except any that an order of spins or orbitals brings, so the crystal may be unstable against one.", "The hull is built from a list of measured and predicted phases of these elements, in the same method. Most of those were relaxed by a learned potential and then loosely by DFT, which in a few left the potential's cell as it was.", "The formation energy leaves out zero-point energy, which matters with so much hydrogen.", "A label such as Cl1 counts that element's sites, in the structure's order.", "The formation energy is relative to bcc K, H₂ molecules and Cl₂ molecules.", "Our list of phases has no other structure of this formula, so none was compared.", "The gap of a halide in r²SCAN is typically 25 to 35% too narrow, by our tests."], "values": {"formation_energy_eV_per_atom": -0.923, "energy_above_hull_meV_per_atom": 6, "cohesive_energy_eV_per_atom": 2.59, "band_gap_eV": 6.34, "gap_is_direct": false, "least_direct_gap_eV": 6.5, "density_g_per_cm3": 1.49, "volume_Å3_per_atom": 24.55, "magnetic_order": "none", "dimensions_of_bonding": 3, "is_polar": false, "nearest_neighbours_Å": {"H–Cl": 1.34, "K–Cl": 3.29}, "neighbours": {"K": "8 Cl at 3.29 Å [distorted KCl₈ cube]", "H": "1 Cl at 1.34 Å, facing 1 Cl at 1.95 Å (Cl–H···Cl 178°)", "Cl1": "4 H at 1.95 Å", "Cl2": "1 H at 1.34 Å and 2 K at 3.29 Å (K–Cl–K 116°)"}, "lowest_mixture_of_other_formulas": [{"formula": "KH3Cl4", "space_group": "R-3c", "share_of_atoms": 0.8, "formation_energy_eV_per_atom": -1.016, "structure_is_by_analogy": true}, {"formula": "HCl", "space_group": "Cmc2_1", "share_of_atoms": 0.2, "formation_energy_eV_per_atom": -0.585, "structure_is_from": "the Materials Project"}], "energy_above_that_mixture_meV_per_atom": 6}, "structure": {"origin_choice": 2, "cell": {"a": 7.843, "c": 15.963}, "sites": [["K", "4a", 0, 0.25, 0.125], ["H", "16f", 0.1258, 0.0811, 0.6899], ["Cl", "4b", 0, 0.25, 0.625], ["Cl", "16f", 0.2156, 0.0338, 0.9834]], "relaxed_in": "r²SCAN", "before_relaxation": {"source": "a guess, made by putting other elements into another crystal's structure, and relaxing or resizing it with learned potentials", "space_group": "I4_1/a", "origin_choice": 2, "cell": {"a": 7.888, "c": 15.693}, "sites": [["K", "4a", 0, 0.25, 0.125], ["H", "16f", 0.1254, 0.0809, 0.6896], ["Cl", "4b", 0, 0.25, 0.625], ["Cl", "16f", 0.2156, 0.0342, 0.9832]]}}, "notes_on_the_results": {"notes": ["The relaxed crystal is itself among the listed phases, one built by analogy with a form of KH₄F₅.", "No moments survive from a start with parallel spins.", "The band gap is indirect, from a point near k = (0.31, 0.44, 0) to Γ. The least direct gap lies at Γ. Here k is in the reciprocal axes of the conventional cell."]}, "run_times": {"relaxation_and_ground_state": ["The learned potential PET-MAD, first guess at the structure, which DFT may not use (20 atoms): 17 s on 4 vCPUs (AMD EPYC).", "r²SCAN single point (20 atoms, 16 k-points, spin-polarised): 23 s on 4 vCPUs (Intel Xeon).", "r²SCAN relaxation (20 atoms, 16 k-points, 7 steps): 13 s on 4 vCPUs (Intel Xeon).", "r²SCAN relaxation (20 atoms, 75 k-points, 2 steps): 6 s on 16 vCPUs (Intel Xeon).", "r²SCAN single point with band energies (20 atoms, 16 k-points, bands at 25 k-points): 3 s on 16 vCPUs (AMD EPYC).", "r²SCAN single point with band energies, 2 runs (20 atoms, 16 k-points): 9 s (bands at 13 k-points) and 30 s (bands at 15 k-points) on 4 vCPUs (Intel Xeon).", "Together these used 8.5 vCPU-minutes."]}}